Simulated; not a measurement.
{"formula": "MnAs", "space_group": "P6_3/mmc", "property": "the formation energy and the cohesive energy", "method": {"name": "the RPA on formation and cohesion, starting from the crystal as relaxed in r²SCAN", "program": "VASP 6.6.1", "as_run": ["VASP calculated the energy by the RPA, with exact exchange, on r²SCAN's orbitals, for the structure that r²SCAN relaxed, and moved no atom."], "by_quantity": ["formation energy: RPA; from α-Mn and grey As", "cohesive energy: RPA"], "in_general": "Exact exchange plus correlation in the random-phase approximation (RPA), on r²SCAN's orbitals, for the relaxed crystal, its elements and most free atoms, without vibrations. It takes metals and magnets. In our tests it missed 41 measured formation enthalpies by 0.05 eV per atom on average, and r²SCAN by 0.07. Twelve light insulators' cohesive energies were 0.1 to 0.4 eV per atom below the measurements in Goldzak et al. (2022). VASP gives the exchange and correlation energies. In a second check, our DFT code repeats them for the crystal and most elements, but no free atom. Our own scripts combine and extrapolate runs with several cutoffs, k-meshes, boxes and frozen cores.", "caveats": ["In our two tests on magnetic alloys the RPA was no surer than r²SCAN: both came within 0.02 eV per atom of CoPt's measured formation enthalpy, and bound FePt about 0.1 too strongly.", "The error is judged from the changes with the k-mesh and from tests against a second program. The cohesive energy's error also has an allowance for the free atoms, which is largest, and partly a guess, for an open d shell. Both errors leave out the RPA's own error.", "The RPA's orbitals, r²SCAN's and not PBEsol's, were chosen here partly because they matched measured energies and volumes slightly better, in tests that may have included this crystal.", "It is sometimes given in P6₃mc, a subgroup of this structure's P6₃/mmc."]}, "notes": ["VASP calculated the energy by the RPA, with exact exchange, on r²SCAN's orbitals, for the structure that r²SCAN relaxed, and moved no atom.", "In our two tests on magnetic alloys the RPA was no surer than r²SCAN: both came within 0.02 eV per atom of CoPt's measured formation enthalpy, and bound FePt about 0.1 too strongly.", "Each code has its own such shift, which cancels in a formation energy as far as the atoms keep their elements' moments.", "The error is judged from the changes with the k-mesh and from tests against a second program. The cohesive energy's error also has an allowance for the free atoms, which is largest, and partly a guess, for an open d shell. Both errors leave out the RPA's own error. The calculations went as far as 100 k-points for MnAs."], "values": {"formation_energy_by_the_RPA_in_eV_per_atom": "-0.38 (from α-Mn and grey As)", "cohesive_energy_by_the_RPA_in_eV_per_atom": 3.02}, "structure": {"cell": {"a": 3.748, "c": 5.707}, "sites": [["Mn", "2a", 0, 0, 0], ["As", "2c", "1/3", "2/3", 0.25]], "relaxed_in": "r²SCAN", "starting_structure": "a measured one from the Crystallography Open Database"}, "notes_on_the_results": {"notes": ["Formation energy by the RPA: −0.38 ± 0.05 eV per atom, from α-Mn (space group I-43m) and grey As (space group R-3m), whose energies were found beforehand. That form of Mn is over our size limit for this set-up of the RPA, so its energy is taken as that of antiferromagnetic γ-Mn (space group I4/mmm), less the 64 meV per atom by which PBE puts that above it. r²SCAN makes the moments of metallic Mn too large, so the magnetic part of its energy is the RPA's on PBEsol's orbitals, which in VASP lowers the metal's energy by 0.03 eV for each Mn atom. Solid As is as r²SCAN+rVV10 relaxed it, and Mn as PBE did.", "r²SCAN itself gives a formation energy of −0.446 eV per atom, from antiferromagnetic δ-Mn (space group Im-3m, lower in r²SCAN than its usual form) and black As (space group Cmce, not its usual form).", "Cohesive energy by the RPA: 3.02 ± 0.08 eV per atom, from free atoms, without zero-point motion. For comparison, it gives 2.46 for α-Mn and 2.82 for grey As, in eV per atom.", "r²SCAN itself gives a cohesive energy of 3.50 eV per atom. On the same structure as the RPA, exact exchange alone gives −1.1 eV per atom, so that without correlation the crystal wouldn't be bound.", "MnAs was run with spin, in the magnetic order that it was relaxed in, and r²SCAN's orbitals give it up to 3.7 μB on an atom.", "The energy of MnAs is lowered by an estimated 0.01 eV per atom, in step with its pure elements' when their magnetism is taken from PBEsol's orbitals, which give truer moments."], "on_the_method": {"uncertainty_of_the_calculation": {"formation energy": "0.05 eV per atom", "cohesive energy": "0.08 eV per atom"}}}, "run_times": {"this_calculation": ["Choice of k-meshes: 1 s on 4 vCPUs (Intel Xeon).", "VASP, r²SCAN ground state, 2 runs (4 atoms, spin-polarised): 23 s (18 k-points) and 4.8 min (3,888 k-points) on 16 vCPUs (AMD EPYC).", "VASP, RPA@r²SCAN total energy with its ground state (4 atoms, 18 k-points, 460 eV cutoff, all bands, 307 eV response cutoff, spin-polarised): 13 min on 32 vCPUs (AMD EPYC).", "VASP, EXX@r²SCAN energy with its ground state, 2 runs (4 atoms, 18 k-points, spin-polarised): 48 to 64 s each on 16 vCPUs.", "VASP, RPA@r²SCAN total energy at reduced cutoffs with its ground state, 2 runs (4 atoms, 380 eV cutoff, bands to 208 eV, 142 eV response cutoff, spin-polarised): 2.4 min (18 k-points) and 4.2 min (48 k-points) on 16 vCPUs (AMD EPYC).", "VASP, RPA@r²SCAN total energy at reduced cutoffs with its ground state (4 atoms, 100 k-points, 380 eV cutoff, bands to 208 eV, 142 eV response cutoff, spin-polarised): 10 min on 32 vCPUs (AMD EPYC).", "Together these used 16 vCPU-hours."]}}